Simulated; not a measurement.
{"formula": "Cu2MoO4", "space_group": "Fddd", "property": "surface energy and band edges", "of": {"face": "(1 1 1)", "termination": "half a plane of Cu, with CuO3 at 1.46 Å beneath it as cut"}, "method": {"name": "r²SCAN on a slab, with HSE06 for the band edges that are marked so", "program": "dft", "known_error": "In our tests on ten faces, ionisation energies were on average 0.4 eV off in HSE06 and 0.8 in r²SCAN, and up to 1.1 and 1.7 too low (MgO), and seven faces' affinities 0.3 and 0.4 eV off on average, and up to 0.9 and 1.2; the surface energy is untested."}, "notes": ["The cut leaves half of one plane on each side, and a face that ends in a whole plane can have very different values.", "The cut breaks 5.3 Cu–O (1.81 Å) bonds per nm², for the two new faces together.", "The slab is bare and stoichiometric. A learned potential (PET-OMat) chose its cut and starting positions, from which r²SCAN relaxed it, with its middle held. A reconstruction may have been missed.", "The remaining notes are on the crystal's structure and ground state.", "r²SCAN binds monovalent Cu in oxides too weakly against divalent Cu and the metal, by about 0.1 eV for each Cu atom in our test against measurement. So it makes Cu₂O unstable against CuO and Cu, though the real one is stable.", "r²SCAN puts Cu's and Ag's filled d levels too high, so such a compound's gap is typically 0.8 to 1.5 eV too narrow, and can close."], "caution": "Some of these results are doubtful; see the notes after them.", "structure": {"origin_choice": 2, "cell": {"a": 8.917, "b": 9.26, "c": 9.949}, "sites": [["Cu", "16g", 0.125, 0.125, 0.4927], ["Mo", "8a", 0.125, 0.125, 0.125], ["O", "32h", -0.0133, 0.267, 0.4833]], "relaxed_in": "r²SCAN", "starting_structure": "a calculated one from the Open Quantum Materials Database", "slab": {"atoms": 42, "thickness_A": 16.2, "surface_cell": {"a": 6.43, "b": 6.68, "gamma": 62.4}}}, "values": {"surface_energy_J_per_m2": 0.25, "ionisation_energy_eV": 5.37, "electron_affinity_eV": 3.78, "ionisation_energy_hse06_eV": 6.0, "electron_affinity_hse06_eV": 3.46, "gap_at_face_eV": 1.59, "tensile_surface_stress_averaged_over_directions_N_per_m": -0.2, "outer_atoms_move_out_from_slab_middle_A": {"Cu": -1.44}}, "ground_state": {"method": "r²SCAN", "program": "dft", "energy_above_hull_meV_per_atom": 52, "magnetic_order": "none"}, "notes_on_the_results": {"notes": ["Relaxing forms new Cu–O bonds of 1.97 Å in place of severed ones.", "It moves Cu atoms by up to 1.9 Å, so the values are of a face that has rearranged, and may no longer end as it was cut.", "The surface energy isn't converged with thickness: a thinner slab gives 0.3 J/m².", "The surface stress isn't converged with thickness: a thinner slab gives -0.8 N/m.", "The remaining notes are on the crystal's structure and ground state.", "The crystal's relaxation moved far from the starting structure."]}, "run_times": {"this_property": ["The learned potential PET-OMat, first guess at the structure, which DFT may not use (14 atoms): 10 s on 4 vCPUs (AMD EPYC).", "The learned potential PET-OMat, screening and relaxations of candidate slabs, 3 runs (at most 128 atoms): from 2.0 min (1 face) to 12 min (12 faces) on 16 vCPUs, summing to 17 min.", "r²SCAN relaxation in a fixed cell (42 atoms, 9 k-points, cell with vacuum, 4 steps): 28 s on 4 vCPUs (AMD EPYC 9R45).", "r²SCAN single point, 3 runs: from 11 s (14 atoms, 96 k-points) to 56 s (42 atoms, 16 k-points, cell with vacuum) on 4 vCPUs, summing to 79 s.", "r²SCAN relaxation in a fixed cell, 5 runs (cell with vacuum): from 16 s (28 atoms, 9 k-points, 6 steps) to 97 s (84 atoms, 6 k-points, 7 steps) on 16 vCPUs (Intel Xeon), summing to 3.5 min.", "r²SCAN single point, 5 runs (cell with vacuum): from 18 s (28 atoms, 12 k-points) to 63 s (84 atoms, 12 k-points) on 16 vCPUs (Intel Xeon), summing to 2.8 min.", "r²SCAN single point, 4 runs: from 19 s (14 atoms, 60 k-points) to 65 s (56 atoms, 4 k-points, cell with vacuum) on 4 vCPUs (Intel Xeon), summing to 2.5 min.", "r²SCAN single point with band energies, 3 runs (cell with vacuum): from 68 s (42 atoms, 12 k-points, bands at 20 k-points) to 3.1 min (84 atoms, 12 k-points, bands at 14 k-points) on 16 vCPUs (Intel Xeon), summing to 6.2 min.", "r²SCAN single point with band energies, 2 runs (14 atoms, bands at 1 k-point): 10 s (45 k-points) and 13 s (4×4×4 k-mesh) on 4 vCPUs (Intel Xeon).", "HSE06 single point with band energies (14 atoms, 4×4×4 k-mesh, bands at 2 k-points): 34 s on 16 vCPUs (AMD EPYC).", "HSE06 single point, 3 runs (4 k-points, cell with vacuum): from 56 s (28 atoms) to 2.0 min (56 atoms) on 16 vCPUs (Intel Xeon), summing to 4.2 min.", "Together these used 9.6 vCPU-hours.", "These runs were for 3 cuts of its faces together."]}}